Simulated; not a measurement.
{"formula": "Ni2AlP", "space_group": "P2_1/c", "property": "band gap", "method": {"name": "HSE06, without phonons or spin–orbit coupling", "program": "dft", "known_error": "In our tests HSE06 closed several narrow gaps, of up to 0.3 eV, and an optical one of 0.75 eV. A zero can also be false where the real crystal has a lower symmetry."}, "values": {"band_gap_eV": 0.0}, "structure": {"cell": {"a": 6.917, "b": 5.452, "c": 5.176, "beta": 90.87}, "sites": [["Ni", "4e", 0.0923, 0.1966, 0.4945], ["Ni", "4e", 0.3438, 0.6811, 0.0109], ["Al", "4e", 0.3802, 0.1237, 0.1852], ["P", "4e", 0.1368, 0.5657, 0.3178]], "relaxed_in": "r²SCAN", "starting_structure": "a calculated one from the Alexandria database"}, "ground_state": {"method": "r²SCAN", "program": "dft", "energy_above_hull_meV_per_atom": 48, "band_gap_eV": 0.0, "magnetic_order": "none"}, "run_times": {"this_property": ["HSE06 single point with band energies (16 atoms, 72 k-points, bands at 7 k-points): 3.2 min on 16 vCPUs (AMD EPYC)."]}}